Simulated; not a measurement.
{"formula": "V6IrGe", "space_group": "Pm-3", "property": "optical response and colour of a metal", "method": {"name": "r²SCAN", "program": "dft", "known_error": "In our tests on 21 metals, its reflectance near 633 nm missed the measured one by 4 percentage points in the median, but by 19 to 28 in copper, TiN and AuAl₂, and in an earlier test by 38 in VN."}, "notes": ["The spectrum is that of independent particles, without local fields or spin–orbit coupling. The free electrons' damping isn't calculated, but taken as 0.1 eV. The transitions between bands are smeared by 0.1 eV, and their lifetimes, which would smooth peaks and dips, are left out.", "A reflectance is a flat surface's at normal incidence, and the colour is that of its mirror reflection in daylight. They and ε are means over polarisations. The film is free-standing and has that mean ε, and the sunlight is AM1.5G. The sphere is far smaller than the wavelength, and a value for a range is a mean over photon energy.", "The lowest plasmon is taken as the first energy at which ε₁ rises through zero with an ε₂ under 2, or under 5 if that zero is sharp. The strongest peak of energy loss can lie far higher. Over 8 eV ε₁ often grazes zero, so the plasmon can be many eV wide, and another zero could have counted. Its energy hasn't been tested against measurement."], "values": {"unscreened_plasma_energy_of_free_electrons_eV": 2.96, "lowest_plasmon_eV": 22.26, "interband_onset_eV": null, "reflectance_percent": {"450 nm": 63, "550 nm": 65, "633 nm": 65, "650 nm": 65}, "permittivity_at_633_nm": {"ε1": -5.1, "ε2": 34}, "interband_ε2": {"0.5 eV": 109, "0.75 eV": 47, "1 eV": 57, "1.25 eV": 59, "1.5 eV": 51, "2 eV": 33, "3 eV": 18, "5 eV": 11}, "plasmonic_quality_−ε1/ε2_at_633_nm": 0.15, "colour_CIELAB": {"L*": 84, "a*": -1, "b*": 2, "C*": 2}, "sunlight_absorbed_by_an_opaque_piece_percent": 34, "daylight_through_a_10_nm_film_percent": 12, "absorption_of_a_small_sphere_in_water_um2_per_um3": {"400 to 700 nm": 10, "700 to 1350 nm": 2.6}, "mean_interband_ε2_from_800_to_2500_nm": 60}, "structure": {"cell": {"a": 4.748}, "sites": [["V", "6f", 0.2472, 0, 0.5], ["Ir", "1a", 0, 0, 0], ["Ge", "1b", 0.5, 0.5, 0.5]], "relaxed_in": "r²SCAN", "starting_structure": "a calculated one, made by putting other elements into a structure from the Materials Project or the Crystallography Open Database and relaxing it with the learned potential PET-OMat"}, "ground_state": {"method": "r²SCAN", "program": "dft", "energy_above_hull_meV_per_atom": 22, "magnetic_order": "none"}, "notes_on_the_results": {"notes": ["The mean ε₁ first rises through zero at 0.75 eV, but with an ε₂ of 49 that is too damped to count as a plasmon. The lowest zero that is sharp, or has little loss, is the plasmon at 22.26 eV.", "The mean ε₂ of the transitions between bands is already over 1 at 0.3 eV, the lowest energy that is looked at, so no onset is given. A clear window, in which it stays under 1 just above the plasmon, is looked for only where the plasmon lies under 5 eV.", "The absorption of a small sphere of it in water has no strong, clear peak between 0.5 and 5 eV, but rises to 51 μm² per μm³ by 5 eV. The sphere's plasmon needs ε₁ near −3.5 and a small ε₂."]}, "run_times": {"this_property": ["r²SCAN single point with independent-particle optics (8 atoms, 9×9×9 k-mesh, 124 bands, k·p interpolation between the k-points): 54 s on 4 vCPUs (AMD EPYC)."]}}